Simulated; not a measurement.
{"formula": "Ti2PdPtGe2", "space_group": "Pm", "property": "electric field gradients and quadrupole couplings", "method": {"name": "r²SCAN", "program": "dft", "known_error": "In our tests on 74 crystals, 83 quadrupole couplings of various elements lay typically 10% from the measured ones, and within 25% four times in five, though small ones can be far off."}, "notes": ["The gradients are for atoms at rest. Vzz is the tensor's principal value of largest size. A coupling is the size of eQVzz/h, for the isotope's tabulated quadrupole moment Q (Stone, IAEA, INDC(NDS)-0833, 2021). A site's number counts its element's sites in the structure's order.", "Spin–orbit coupling is left out, which can move the gradients at and beside Pt. In our tests it moved some heavy elements' by next to nothing, and Bi's in Bi₂Se₃ by over half.", "The remaining notes are on the crystal's structure and ground state.", "In an intermetallic compound, boride, carbide or silicide of a transition metal, the gap in r²SCAN can be too wide as well as too narrow."], "caution": "Some of these results are doubtful; see the notes after them.", "values": {"sites": {"Ti1": {"Vzz_1e21_V_per_m2": 0.018, "asymmetry": 0.43, "Vzz_axis": "at 13° to its shortest bond (to Pd)", "isotope": "49Ti", "quadrupole_coupling_size_MHz": 0.107, "highest_NQR_line_MHz": 0.022}, "Ti2": {"Vzz_1e21_V_per_m2": 0.84, "asymmetry": 0.99, "isotope": "49Ti", "quadrupole_coupling_size_MHz": 5.0, "highest_NQR_line_MHz": 0.959}, "Ti3": {"Vzz_1e21_V_per_m2": 0.8, "asymmetry": 0.1, "Vzz_axis": "towards a neighbouring Pd", "isotope": "49Ti", "quadrupole_coupling_size_MHz": 4.79, "highest_NQR_line_MHz": 1.03}, "Ti4": {"Vzz_1e21_V_per_m2": 0.78, "asymmetry": 0.03, "Vzz_axis": "towards a neighbouring Pd", "isotope": "49Ti", "quadrupole_coupling_size_MHz": 4.64, "highest_NQR_line_MHz": 0.994}, "Ti5": {"Vzz_1e21_V_per_m2": 0.84, "asymmetry": 0.95, "Vzz_axis": "along b", "isotope": "49Ti", "quadrupole_coupling_size_MHz": 5.0, "highest_NQR_line_MHz": 0.966}, "Ti6": {"Vzz_1e21_V_per_m2": 0.77, "asymmetry": 0.03, "Vzz_axis": "towards a neighbouring Pd", "isotope": "49Ti", "quadrupole_coupling_size_MHz": 4.6, "highest_NQR_line_MHz": 0.985}, "Ti7": {"Vzz_1e21_V_per_m2": -0.83, "asymmetry": 0.03, "Vzz_axis": "towards a neighbouring Pt", "isotope": "49Ti", "quadrupole_coupling_size_MHz": 4.97, "highest_NQR_line_MHz": 1.06}, "Ti8": {"Vzz_1e21_V_per_m2": 0.86, "asymmetry": 0.97, "isotope": "49Ti", "quadrupole_coupling_size_MHz": 5.13, "highest_NQR_line_MHz": 0.988}, "Pd1": {"Vzz_1e21_V_per_m2": null}, "Pd2": {"Vzz_1e21_V_per_m2": null}, "Pd3": {"Vzz_1e21_V_per_m2": null}, "Pd4": {"Vzz_1e21_V_per_m2": null}, "Pt1": {"Vzz_1e21_V_per_m2": null}, "Pt2": {"Vzz_1e21_V_per_m2": null}, "Pt3": {"Vzz_1e21_V_per_m2": null}, "Pt4": {"Vzz_1e21_V_per_m2": null}, "Ge1": {"Vzz_1e21_V_per_m2": -1.12, "asymmetry": 0.06, "isotope": "73Ge", "quadrupole_coupling_size_MHz": 5.33, "highest_NQR_line_MHz": 0.888}, "Ge2": {"Vzz_1e21_V_per_m2": 1.16, "asymmetry": 0.04, "isotope": "73Ge", "quadrupole_coupling_size_MHz": 5.52, "highest_NQR_line_MHz": 0.92}, "Ge3": {"Vzz_1e21_V_per_m2": 1.31, "asymmetry": 0.97, "isotope": "73Ge", "quadrupole_coupling_size_MHz": 6.22, "highest_NQR_line_MHz": 0.952}, "Ge4": {"Vzz_1e21_V_per_m2": -1.3, "asymmetry": 0.95, "isotope": "73Ge", "quadrupole_coupling_size_MHz": 6.18, "highest_NQR_line_MHz": 0.95}, "Ge5": {"Vzz_1e21_V_per_m2": 1.3, "asymmetry": 0.08, "isotope": "73Ge", "quadrupole_coupling_size_MHz": 6.16, "highest_NQR_line_MHz": 1.03}, "Ge6": {"Vzz_1e21_V_per_m2": -1.34, "asymmetry": 0.99, "isotope": "73Ge", "quadrupole_coupling_size_MHz": 6.33, "highest_NQR_line_MHz": 0.967}, "Ge7": {"Vzz_1e21_V_per_m2": 0.131, "asymmetry": 0.55, "isotope": "73Ge", "quadrupole_coupling_size_MHz": 0.619, "highest_NQR_line_MHz": 0.101}, "Ge8": {"Vzz_1e21_V_per_m2": 1.21, "asymmetry": 0.04, "isotope": "73Ge", "quadrupole_coupling_size_MHz": 5.76, "highest_NQR_line_MHz": 0.959}}}, "structure": {"cell": {"a": 7.266, "b": 4.195, "c": 13.912, "beta": 100.02}, "sites": [["Ti", "1a", 0, 0, 0], ["Ti", "1a", 0.2495, 0, 0.75], ["Ti", "1a", 0.4993, 0, 0.5001], ["Ti", "1a", 0.7495, 0, 0.249], ["Ti", "1b", 0.0001, 0.5, 0.4999], ["Ti", "1b", 0.2491, 0.5, 0.249], ["Ti", "1b", 0.4994, 0.5, 0.0002], ["Ti", "1b", 0.7499, 0.5, 0.75], ["Pd", "1a", 0.187, 0, 0.5624], ["Pd", "1a", 0.6871, 0, 0.0618], ["Pd", "1a", 0.9371, 0, 0.8126], ["Pd", "1b", 0.1868, 0.5, 0.0619], ["Pt", "1a", 0.4372, 0, 0.3123], ["Pt", "1b", 0.4374, 0.5, 0.8127], ["Pt", "1b", 0.6874, 0.5, 0.5622], ["Pt", "1b", 0.9369, 0.5, 0.3123], ["Ge", "1a", 0.1249, 0, 0.3755], ["Ge", "1a", 0.3742, 0, 0.1236], ["Ge", "1a", 0.6265, 0, 0.8755], ["Ge", "1a", 0.8766, 0, 0.6258], ["Ge", "1b", 0.123, 0.5, 0.8751], ["Ge", "1b", 0.3728, 0.5, 0.6245], ["Ge", "1b", 0.6243, 0.5, 0.3746], ["Ge", "1b", 0.8741, 0.5, 0.1235]], "relaxed_in": "r²SCAN", "starting_structure": "a calculated one from the Open Quantum Materials Database"}, "ground_state": {"method": "r²SCAN", "program": "dft", "energy_above_hull_meV_per_atom": 33, "magnetic_order": "none"}, "notes_on_the_results": {"notes": ["In 10²¹ V/m², Vzz comes out as +0.1 (asymmetry 0.50) at Pd1, −0.19 (asymmetry 0.05) at Pd2, −0.21 (asymmetry 0.25) at Pd3, +0.01 (asymmetry 0.18) at Pd4, +1.05 (asymmetry 0.52) at Pt1, +0.42 (asymmetry 0.48) at Pt2, −0.68 (asymmetry 0.19) at Pt3 and +0.83 (asymmetry 0.63) at Pt4. That isn't given as a value, since it's what is left of large parts that cancel, on which our codes have disagreed.", "Where the asymmetry is near 1, Vzz's sign and axis say little."]}, "run_times": {"this_property": ["r²SCAN single point with electric field gradients (24 atoms, 100 k-points): 38 s on 16 vCPUs (AMD EPYC)."]}}